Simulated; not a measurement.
{"formula": "CsAgTe", "space_group": "P-6m2", "property": "spin–orbit splittings at the band edges", "method": {"name": "r²SCAN with spin–orbit coupling", "program": "dft", "known_error": "In our tests on 11 semiconductors with no atom heavier than tellurium, r²SCAN's split-off energies were typically 5% under the measured ones (in Carrier and Wei, arXiv:cond-mat/0403409), while its gaps are usually too narrow, and its spin splittings have had only one test against measurement (Sakano et al., arXiv:1205.3005)."}, "notes": ["The bands, and so the gap, were made self-consistent with spin–orbit coupling, with no atom moved.", "The remaining notes are on the crystal's structure and ground state.", "r²SCAN+rVV10 puts Cu's and Ag's filled d levels too high, so such a compound's gap is typically 0.6 to 1.1 eV too narrow, and can close.", "With spin–orbit coupling a gap in r²SCAN+rVV10 is usually too narrow, so it needn't be nearer the real one than the gap without."], "values": {"r²SCAN_gap_without_the_coupling_eV": 0.94, "r²SCAN_gap_with_the_coupling_eV": 0.79, "valence_top_at": "A", "conduction_bottom_at": "Γ", "valence_spin_splitting_meV": 0, "valence_spin_splitting_coefficient_α_eV_Å": "under 0.05", "conduction_spin_splitting_meV": 0, "conduction_spin_splitting_coefficient_α_eV_Å": "under 0.05"}, "structure": {"cell": {"a": 4.802, "c": 5.504}, "sites": [["Cs", "1a", 0, 0, 0], ["Ag", "1d", "1/3", "2/3", 0.5], ["Te", "1f", "2/3", "1/3", 0.5]], "relaxed_in": "r²SCAN+rVV10", "starting_structure": "a calculated one from the Alexandria database"}, "ground_state": {"method": "r²SCAN+rVV10", "program": "dft", "energy_above_hull_meV_per_atom": 0, "magnetic_order": "none"}, "notes_on_the_results": {"notes": ["Without the coupling, neither edge is a threefold level that lies clear of the other bands, so no split-off energy is given.", "Spins at the valence edge: the band's two branches lie within 1 meV of each other. Near A they have no splitting that is linear in k, or one with a coefficient under 0.05 eV Å. The fit gives about 0.022, which is too small to be resolved here.", "Spins at the conduction edge: the band's two branches lie within 1 meV of each other. Near Γ they have no splitting that is linear in k, or one with a coefficient under 0.05 eV Å."]}, "run_times": {"this_property": ["r²SCAN single point, 2 runs (3 atoms): 4 s (100 k-points) and 7 s (448 k-points) on 4 vCPUs (Intel Xeon).", "r²SCAN single point with band energies, 2 runs (3 atoms, 294 k-points): 9 s (bands at 6 k-points) and 11 s (bands at 117 k-points) on 4 vCPUs (Intel Xeon).", "r²SCAN+SOC single point with band energies (3 atoms, 180 k-points, with a search for the band edges over many further k-points): 16 s on 4 vCPUs (Intel Xeon).", "Together these used 3.1 vCPU-minutes."]}}